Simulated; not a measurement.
{"formula": "NbRhSb", "space_group": "F-43m", "property": "magnetic ground state among collinear orders", "method": {"name": "r²SCAN", "program": "dft", "known_error": "On metals with no moment on V to Ni or in an f shell in our tests, it told rightly whether a magnet has a net moment or is an antiferromagnet in 4 of 7, gave moments to 7 of 18 that have no magnetic order, and made weak magnets' moments several times too large."}, "notes": ["The moments are spins alone, and a site's is that within a sphere whose radius is about 0.4 of its atom's shortest bond.", "The values with spin–orbit coupling rest on a further run, with no atom moved and the spins started along c. All the others leave it out.", "The polarisation is averaged over about 0.1 eV.", "r²SCAN can give a metal moments that are too large, or that the real one lacks, and can choose the wrong order."], "caution": "Some of these results are doubtful; see the notes after them.", "structure": {"cell": {"a": 6.191}, "sites": [["Nb", "4a", 0, 0, 0], ["Rh", "4c", 0.25, 0.25, 0.25], ["Sb", "4b", 0.5, 0.5, 0.5]], "relaxed_in": "r²SCAN", "starting_structure": "a calculated one from the Materials Project"}, "values": {"magnetic_order": "ferromagnetic", "kind_of_order_is_decided_in_this_method": true, "net_moment_μB_per_formula_unit": 0.99, "magnetisation_T": 0.19, "site_moments_μB": {"Nb": 0.69, "Rh": 0.05}, "spin_polarisation_at_fermi_level_percent": 85, "with_spin_orbit": {"sizes_of_spin_moments_μB": {"Nb": 0.68}, "net_spin_moment_μB_per_formula_unit": 0.98}, "without_it_on_the_same_k_points": {"sizes_of_spin_moments_μB": {"Nb": 0.69}, "net_spin_moment_μB_per_formula_unit": 0.99}, "list_of_orders": [{"order": "parallel spins", "energy_meV_per_magnetic_atom": 0}, {"order": "spins opposed in 1/4 of the Nb–Nb pairs at 4.38 Å and half at 6.19 Å (0.5 μB on Nb)", "energy_meV_per_magnetic_atom": 46}, {"order": "spins opposed in 2/3 of the Nb–Nb pairs at 4.38 Å and none at 6.19 Å (0.4 μB on Nb)", "energy_meV_per_magnetic_atom": 50}, {"order": "no moments", "energy_meV_per_magnetic_atom": 56}]}, "ground_state": {"method": "r²SCAN", "program": "dft", "energy_above_hull_meV_per_atom": 160}, "notes_on_the_results": {"notes": ["By their coarse meshes of k-points, the list's energies can be several meV off.", "Learned potentials relaxed some other structures of this formula and put them higher, and DFT didn't calculate them, so one may still be lower.", "This is the lowest state found from six collinear starts. The list's distances and energies, per Nb, are from rougher runs with fewer k-points, on the structure relaxed from parallel spins. With the full k-points, and relaxed only where that promised a gain, the best other state of short period lies 49 meV per Nb higher. An order that turns over less often, as with two layers up and two down, lies closer to parallel spins, at +46 meV per Nb in the rougher runs, but isn't counted as the best other state. The list leaves out further states, from +62 up.", "The minority spin has a gap of 1.47 eV, with the Fermi level within 0.05 eV of its upper edge."]}}